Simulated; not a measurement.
{"formula": "Ba3BPS7", "space_group": "Pnma", "property": "lattice thermal conductivity", "of": {"temperature_K": 300}, "method": {"name": "the phonons' Boltzmann equation with three-phonon, four-phonon and isotope scattering, and wave-like tunnelling between branches, on forces from r²SCAN+rVV10", "program": "The DFT code, phono3py 4.13 and FourPhonon 1.3, with our own scripts for the force constants", "known_error": "In our test of r²SCAN near 300 K on 7 crystals with such strongly damped phonons, it was typically a factor of 1.4 from the measured value, and mostly too low."}, "notes": ["The conductivity is a mean over directions, for the perfect lattice as it is at 0 K, whether or not that survives to this temperature.", "The force constants were fitted to the forces in 36 randomly displaced supercells, with Born charges found by perturbation theory with r²SCAN.", "The strongest bonds set the cubic forces' share, which says little of a loosely held atom.", "The carriers' medians are weighted by the heat that each mode carries, and that of the free path needn't be the product of the other two. These medians follow whichever modes still carry the heat, so more scattering can raise them.", "Branches are counted from the lowest at each wavevector.", "The phonons' mesh has 105 wavevectors, and a listed mode's share of the heat is that of all its equivalent wavevectors together. The modes nearest Γ also stand for the longer waves that the mesh misses, so their shares, and those of the lowest frequencies, depend on the mesh.", "Tunnelling between branches is in the conductivity, and is left out of the shares of the heat and of the medians.", "An element's sites are numbered in the order in which the structure lists them.", "Wavevectors q are in the reciprocal axes of the conventional cell.", "The remaining notes are on the crystal's structure and ground state.", "The gap in r²SCAN+rVV10 is typically 20 to 30% too narrow, by our tests."], "caution": "Some of these results are doubtful; see the notes after them.", "values": {"conductivity_W_per_m_K": 0.69, "conductivity_by_axis_W_per_m_K": {"a": 0.65, "b": 0.77, "c": 0.65}, "isotopically_pure_conductivity_W_per_m_K": 0.71, "conductivity_in_100_nm_grains_W_per_m_K": 0.59, "conductivity_by_axis_within_one_100_nm_grain_W_per_m_K": {"a": 0.55, "b": 0.71, "c": 0.53}, "frequency_below_which_heat_is_carried_in_100_nm_grains_cm-1": {"50%": 36, "90%": 118}, "percent_of_heat_by_the_lowest_three_branches_in_100_nm_grains": 40, "lattice_thermal_diffusivity_mm2_per_s": 0.5, "isochoric_heat_capacity_MJ_per_m3_K": 1.4, "heat_carriers": {"median_free_path_nm": 14, "median_speed_km_per_s": 2.0, "median_lifetime_ps": 6.5, "percent_of_heat_capacity_that_carries_half_the_heat": 0.48}, "frequency_below_which_heat_is_carried_cm-1": {"50%": 32, "90%": 99}, "percent_of_heat_by_frequency_cm-1": {"0 to 20": 17, "20 to 40": 50, "40 to 60": 15, "60 to 80": 5, "80 to 100": 4, "100 to 120": 2, "120 to 140": 2, "140 to 160": 1, "160 to 180": 1, "over 180": 4}, "percent_of_heat_by_branch": {"1": 12, "2": 18, "3": 12, "4": 9, "5": 19, "6": 1, "7 to 144": 28}, "modes_that_carry_the_most_heat": [{"branch": 5, "at": "q = (0, 0, 1/3)", "equivalent_wavevectors": 2, "frequency_cm-1": 23, "speed_km_per_s": 4.0, "lifetime_ps": 25, "percent_of_heat": 7.3}, {"branch": 3, "at": "q = (1/5, 0, 0)", "equivalent_wavevectors": 2, "frequency_cm-1": 30, "speed_km_per_s": 3.8, "lifetime_ps": 17, "percent_of_heat": 6.9}, {"branch": 5, "at": "q = (1/5, 0, 1/3)", "equivalent_wavevectors": 4, "frequency_cm-1": 36, "speed_km_per_s": 3.5, "lifetime_ps": 7.5, "percent_of_heat": 4.0}, {"branch": 2, "at": "q = (1/5, 0, 1/3)", "equivalent_wavevectors": 4, "frequency_cm-1": 18, "speed_km_per_s": 2.0, "lifetime_ps": 22, "percent_of_heat": 3.9}, {"branch": 4, "at": "q = (0, 1/7, 0)", "equivalent_wavevectors": 2, "frequency_cm-1": 32, "speed_km_per_s": 4.0, "lifetime_ps": 8.7, "percent_of_heat": 3.8}, {"branch": 5, "at": "q = (0, 1/7, 1/3)", "equivalent_wavevectors": 4, "frequency_cm-1": 36, "speed_km_per_s": 3.8, "lifetime_ps": 5.6, "percent_of_heat": 3.3}, {"branch": 2, "at": "q = (0, 0, 1/3)", "equivalent_wavevectors": 2, "frequency_cm-1": 11, "speed_km_per_s": 2.1, "lifetime_ps": 37, "percent_of_heat": 2.9}, {"branch": 1, "at": "q = (1/5, 1/7, 1/3)", "equivalent_wavevectors": 8, "frequency_cm-1": 23, "speed_km_per_s": 1.9, "lifetime_ps": 8.5, "percent_of_heat": 2.5}], "heat_capacity_weighted_anharmonic_linewidth_percent_of_frequency": 4.1, "cubic_forces_at_classical_thermal_displacements_percent_of_harmonic": 17, "four_phonon_percent_of_heat_carrying_phonons_scattering": 13, "tunnelling_percent_of_conductivity": 28}, "structure": {"cell": {"a": 8.809, "b": 6.583, "c": 21.145}, "sites": [["Ba", "4c", 0.0054, 0.25, 0.1016], ["Ba", "4c", 0.4125, 0.25, 0.7753], ["Ba", "4c", 0.4891, 0.25, 0.076], ["B", "4c", 0.2599, 0.25, 0.2259], ["P", "4c", 0.2401, 0.25, 0.9433], ["S", "4c", 0.0939, 0.25, 0.8685], ["S", "4c", 0.2067, 0.25, 0.3094], ["S", "4c", 0.4655, 0.25, 0.9189], ["S", "8d", 0.213, 0.5023, 0.998], ["S", "8d", 0.2215, 0.5152, 0.6814]], "relaxed_in": "r²SCAN+rVV10", "starting_structure": "a measured one from the Crystallography Open Database"}, "ground_state": {"method": "r²SCAN+rVV10", "program": "dft", "energy_above_hull_meV_per_atom": 0, "magnetic_order": "none"}, "notes_on_the_results": {"notes": ["The conductivity would be 13% higher without four-phonon scattering, and unchanged in the relaxation-time approximation.", "Our own correction for the longest sound waves, which phono3py's mesh samples poorly, gives 13% of the conductivity.", "The grains' walls are taken to scatter every phonon. The conductivity in grains includes 0.19 W/(m K) of tunnelling, which was calculated again with the walls' scattering added to the modes' widths. The values by axis within one grain include tunnelling.", "Tunnelling isn't calculated again for the mean values without four-phonon scattering and with one isotope of each element, but is held at 0.19 W/(m K).", "By the fitted force constants, the lowest optical mode at Γ is 26 cm⁻¹, moving the atoms mostly along a, with 58% of its kinetic energy on Ba (29% on Ba1 and 27% on Ba3) and 36% on S (12% on S4); and the lowest mode of the waves that double the cell, at q = (0, 0, 1/2), is 15 cm⁻¹, moving the atoms mostly along a, with 61% of its kinetic energy on Ba (22% on Ba1 and 22% on Ba3) and 34% on S. Under 40 cm⁻¹ the fit can be off by tens of cm⁻¹, and can hide a weak instability. A mode can be low because its atoms are heavy, so these shares needn't show which atom is held most loosely.", "At 300 K its phonons are strongly damped. Heat then also shifts their frequencies, which is left out, and can change the value by a third or more.", "A separate calculation of its harmonic spectrum, by frozen waves, found no imaginary mode at its own wavevectors."]}, "run_times": {"this_property": ["Drawing of randomly displaced supercells: 3 s on 4 vCPUs (AMD EPYC).", "r²SCAN+rVV10 single point, 40 runs: from 21 s (144 atoms, 2 k-points) to 2.0 min (144 atoms, 12 k-points) on 16 vCPUs, summing to 31 min.", "r²SCAN DFPT permittivity and Born charges with their ground state (48 atoms, 12 k-points, further k-points of its own for the field's response): 2.6 min on 16 vCPUs (AMD EPYC).", "phono3py and FourPhonon, phonon Boltzmann transport with three-phonon scattering and randomly sampled four-phonon processes, after a fit of force constants to given forces (48 atoms, 105 three-phonon q-points): 14 min on 16 vCPUs (AMD EPYC).", "Together these used 13 vCPU-hours."]}}